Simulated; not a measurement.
{"defect": "a dangling bond on Ga, backed by two As and one O", "passivant": "Si in place of the Ga", "place": "0.7 Å into the GaAs from interface 1, the upper cation-terminated (001) face of GaAs under Al₂O₃", "stack": "Al₂O₃ on Ga-terminated GaAs(001)", "series": ["one dangling bond's passivants (at H115, a dangling bond on Ga, backed by two As and one O) in a stack of Al₂O₃ on Ga-terminated GaAs(001), by the passivant", "Si in place of the Ga on the dangling bonds in a stack of Al₂O₃ on Ga-terminated GaAs(001)"], "model": "The clean cell has 257 atoms and is 11.3 × 11.3 Å in the plane. It repeats 18 Å of GaAs and 13 Å of amorphous Al₂O₃, with no vacuum. The cell is a periodic stack of 18 Å of GaAs(001), at its own r²SCAN lattice in the plane, and 13 Å of amorphous Al₂O₃, of about 3.2 g/cm³. The channel's two faces have 31 Ga–O and 2 Ga–H bonds. The film has just enough oxygen to close every shell. The learned potentials NEP89 and PET-MAD melted the film and cooled it over about 140 ps, with restraints that kept the faces' chosen bonds, the layers and a small dipole, and kept it from crystallising. It was chosen from several such quenches for a clean gap and a weak field in the channel, in r²SCAN. r²SCAN made and undid 24 defects in it, to let it settle, and relaxed its atoms and its period. A real interface has many local structures, and this is only one model.", "method": "Plane-wave PAW DFT in our DFT code, with waves that fade out about a cutoff of 510 eV and end at 561, the one k-point (¼, ¼, ¼) and 0.01 eV of Gaussian smearing. The meta-GGA r²SCAN and the screened hybrid HSE06 each relaxed all the atoms, at a fixed lattice. The learned potential PET-MAD, which knows no charge, relaxed 12 starts of the bare defect and 16 with the passivant, and proposed their forms. Rough neutral single points, and then the relaxed states' orbitals, suggested which charges could be stable with the Fermi level between about -1.6 and 2.7 eV on HSE06's scale below. No charge past ±4 was tried, nor past ±2 in a cell that differs from the clean one only by an O atom or an added H. r²SCAN relaxed the likeliest forms, and any that were built by rule, with the charge +1, 0 or −1 when bare and +2, +1, 0, −1 or −2 with the passivant. HSE06 relaxed the lowest of them, and further starts. Each charge's lowest state was then solved again with a free spin and a search for lower electronic states. A charge counts only if it stays at the defect, and its periodic images are removed by this study's own solution of Komsa and Pasquarello's model for layered dielectrics. The single points are only of the charges that HSE06 holds. So small a cell can't show a shallow level. A layer's band edges are calculated apart, in the same functional on a k-mesh, and lined up by the potential at its inner atoms. They are the bulk material's, and lack a thin layer's confinement, though a monolayer's are those of the lone sheet. A crystal's have r²SCAN's shift from spin–orbit coupling, which nothing else has, and a glass's lie in the tails of its bands. No energy has vibrations or temperature.", "known_errors": "Against 10 measured activation energies of H₂'s reaction with dangling bonds and of the H's loss, with zero-point terms, HSE06 was 0.35 eV off on average (16% of their size). That missed our marks, but beat predicting no change between like cases. The others' mean misses were: HISS 0.36 eV (17%), r²SCAN 0.39 eV (18%). At the Si and Ge of a channel, its barriers counted from H₂ in the gas were on average 0.33 eV too low (21%), and its energies to free an H atom 0.48 eV too high (18%). Some of the measured barriers count from H₂ dissolved in the oxide, which could move that first error by 0.1 eV (6%) either way. Those are all in Si, SiGe, SiC or SiO₂, and no other material's, passivant's or step's energy was checked. r²SCAN's anharmonic X–H stretches were on average 2.6% from 12 measured ones, some of them on free surfaces. That failed our check, as it did no better between like cases than predicting no change. Against 10 measured levels of dangling bonds at Si and SiC under SiO₂, HSE06 was 0.58 eV off on average (28% of the gap). That failed our check, as it did no better between like cases than predicting no change. On Si its +1/0 levels were on average 0.31 eV too low (28%), and its 0/−1 levels 0.13 eV too high (12%). On SiC those of a C adatom over a second-layer C, which may not be the measured centre, were 2.01 eV too high (62%). Against 46 measured levels of main-group defects in bulk crystals, placed in the middle of such stacks' channels, HSE06 gave a value for 43, and was 0.13 eV off on average (7% of the gap). That missed our marks, but beat predicting no change between like cases. Against 24 measured levels of transition metals placed likewise, HSE06 was 0.18 eV off on average (13% of the gap). That passed our check. Against 9 measured levels in insulators, which are less surely assigned, HSE06 gave a value for 7, and was 0.54 eV off on average (8% of the insulator's calculated gap), mostly too low. That missed our marks, but beat predicting no change between like cases. Against 36 measured valence offsets at insulators, HSE06 was 0.73 eV off on average (36% of their size), mostly too low. That missed our marks, but beat predicting no change between like cases. HSE06's isotropic hyperfine couplings were a median of 22% from 9 measured ones. That missed our marks, but beat predicting no change between like cases. This stack's HSE06 barrier for holes from GaAs into amorphous Al₂O₃, as a mean over its interfaces, is 0.04 eV (1%) under the median of 3 laboratories' measurements, which span 0.7 eV. This stack's HSE06 barrier for electrons from the valence edge of GaAs into amorphous Al₂O₃, as a mean over its interfaces, is 0.83 eV (24%) under the median of 2 laboratories' measurements. A 4×4 k-mesh moved r²SCAN's formation energies of seven defects by up to 0.03 eV (about 1%) in a stack on Si that is 12 Å wide, and a Si vacancy's by 0.18 eV (about 5%) in one of 11 Å. The search for forms had one round unless the method says two, and it can miss a lower one, above all in a glass. After one round, a harder search put some charge over 0.1 eV lower in r²SCAN in 18 of 70 random defects, by 0.55 eV on average (19% of those formation energies) and up to 1.3. After two, a third round did so in 8 of 50 others, by 0.47 eV on average (23% of those formation energies) and up to 1.0. A state with fewer than two unpaired electrons had our DFT code's light search for lower electronic states, and its standard one lowered none of 180 such states. In 139 defects, VASP's r²SCAN levels on the same structures differed by 0.02 eV on average (0.8% of the first layer's HSE06 gap). In 73 cases drawn at random, a wider search from another seed found a passivated form over 0.1 eV lower in r²SCAN for 21, by up to 3.44 eV (74% of its binding energy). In 69 cases, VASP's r²SCAN binding energy on the same structures differed by 0.03 eV on average (0.5%).", "notes": ["Bare: In charge +1 the atoms ended in different forms in HSE06 and r²SCAN, so part of their difference is one of structure.", "With the passivant: In charge +2 the atoms ended in different forms in HSE06 and r²SCAN, so part of their difference is one of structure.", "With the passivant: At a level outside the gap of GaAs, one of the two charges would in time give its carrier to those bands. It stays at the defect here, since this thin cell's gap is wider or its own atoms hold it."], "conventions": "Edges, levels and orbitals count from each functional's own valence edge of GaAs, where that layer comes nearest to the bare defect. A built-in field makes that edge vary with depth, which moves any energy that changes the charge. A binding energy is what it takes to remove the passivant, and a reaction energy is negative where passivation gives energy off. A solid element has its r²SCAN structure, a dense k-mesh, and no spin unless it's Cr, Mn, Fe, Co or Ni. A hybrid's energy for a metal is a doubtful zero, as the program often warned there of an unstable state, and its search lowered Co and Ni by 0.1 to 0.3 eV an atom. An energy at an edge or at mid-gap has the Fermi level there in GaAs, and each defect in its lowest held charge. Atoms keep their numbers in the clean stack, added ones follow those, and z runs across the layers. Each near atom is at its periodic image nearest the defect, so a bond may cross the cell's edge. An IAO charge is an atom's charge in our DFT code's intrinsic atomic orbitals.", "band_edges_eV": {"HSE06": {"GaAs": {"valence": 0.0, "conduction": 1.25}, "amorphous Al₂O₃": {"valence": -2.76, "conduction": 2.68}}, "HISS": {"GaAs": {"valence": 0.0, "conduction": 1.62}, "amorphous Al₂O₃": {"valence": -3.26, "conduction": 3.24}}, "TASK": {"GaAs": {"valence": 0.0, "conduction": 1.56}, "amorphous Al₂O₃": {"valence": -2.34, "conduction": 3.78}}, "r²SCAN": {"GaAs": {"valence": 0.0, "conduction": 0.85}, "amorphous Al₂O₃": {"valence": -2.14, "conduction": 2.24}}, "G₀W₀ from HSE06, in the bulk crystal, on HSE06's scale, with no like correction to the defect's levels": {"known_error": "G₀W₀'s edges aren't shown to be better than the hybrids'. It has no vertex terms or vibrations, its gap of Si is 1.41 eV, or 26% over the 1.12 measured at room temperature, and a start from r²SCAN made seven crystals' gaps 6 to 15% narrower.", "GaAs": {"valence": -0.58, "conduction": 0.91}}}, "reaction_energy_at_mid-gap_eV": {"exchanging atoms with Si and α-Ga": {"HSE06": 0.73, "HISS": 0.92, "r²SCAN": 0.62}}, "effect on the gap of GaAs": {"bare, it has a deep level in the gap; with the passivant, it has a deep level in the gap": ["HSE06", "HISS", "TASK", "r²SCAN"]}, "lowest_held_charges_as_the_Fermi_level_rises_through_that_gap": {"bare": {"HSE06": ["+1", "−1"], "HISS": ["+1", "−1"], "TASK": ["+1", "0", "−1"], "r²SCAN": ["+1", "0"]}, "passivated": {"HSE06": ["+2", "+1", "0"], "HISS": ["+2", "+1", "0"], "TASK": ["+2", "+1", "0"], "r²SCAN": ["+1", "0"]}}, "charge_transition_levels_eV": {"bare": {"+1/0, which are never the lowest together in HSE06": {"HSE06": 1.15, "HISS": 1.4, "TASK": 1.02, "r²SCAN": 0.78}, "+1/−1": {"HSE06": 1.13, "HISS": 1.33, "TASK": 1.1, "r²SCAN": 0.85}, "0/−1, which are never the lowest together in HSE06": {"HSE06": 1.12, "HISS": 1.26, "TASK": 1.19, "r²SCAN": 0.92}}, "passivated": {"+2/+1": {"HSE06": 0.24, "HISS": 0.43, "TASK": 0.11, "r²SCAN": -0.12}, "+1/0": {"HSE06": 0.54, "HISS": 0.8, "TASK": 0.56, "r²SCAN": 0.36}, "0/−1": {"HSE06": 2.43, "HISS": 2.51, "TASK": 2.44, "r²SCAN": 2.12}}}, "agreement_of_the_functionals": {"all_give_the_reaction_with_the_elements_one_sign": true}, "bare_at_mid-gap_in_HSE06": [{"charge": "+1", "net_spin_moment_mu_B": 0, "atoms": [{"atom": "Ga103", "bonds_angstrom": {"O106": 1.853, "As92": 2.348, "As93": 2.398}, "bond_angles_degrees": [110.6, 118.6, 124.0], "iao_charge": 0.59, "iao_charge_in_the_clean_stack": 0.43}, {"atom": "O110", "bonds_angstrom": {"Al181": 1.739, "Ga98": 1.808}, "bond_angles_degrees": [151.2], "iao_charge": -0.88, "iao_charge_in_the_clean_stack": -0.82}, {"atom": "Al192", "bonds_angstrom": {"O189": 1.794, "O168": 1.856, "O135": 1.871, "O111": 1.881, "O255": 1.959}, "iao_charge": 1.31, "iao_charge_in_the_clean_stack": 1.28}], "broken_bonds_angstrom": {"O110–Al192": 3.1}, "largest_move_of_a_host_atom_angstrom": {"within 5 Å": 0.83, "beyond": 0.28}, "included_correction_for_periodic_images_eV": 0.04}], "passivated_in_HSE06": [{"charge": "+2", "net_spin_moment_mu_B": 0, "atoms": [{"atom": "Si258", "bonds_angstrom": {"O106": 1.585, "As92": 2.268, "As93": 2.309}, "bond_angles_degrees": [114.9, 116.0, 125.9], "iao_charge": 0.96}, {"atom": "O106", "bonds_angstrom": {"Si258": 1.585, "Ga104": 1.898}, "bond_angles_degrees": [132.6], "iao_charge": -0.8, "iao_charge_in_the_clean_stack": -0.78}, {"atom": "Al137", "bonds_angstrom": {"O179": 1.85, "O251": 1.895, "O112": 1.898, "O211": 1.929, "O227": 1.932}, "iao_charge": 1.32, "iao_charge_in_the_clean_stack": 1.29}, {"atom": "O110", "bonds_angstrom": {"Al181": 1.739, "Ga98": 1.804}, "bond_angles_degrees": [151.7], "iao_charge": -0.88, "iao_charge_in_the_clean_stack": -0.82}, {"atom": "Al192", "bonds_angstrom": {"O189": 1.791, "O168": 1.843, "O111": 1.873, "O135": 1.882, "O255": 1.964}, "iao_charge": 1.32, "iao_charge_in_the_clean_stack": 1.28}], "new_bonds_angstrom": {"As92–Si258": 2.27, "As93–Si258": 2.31, "O106–Si258": 1.58, "Al137–O227": 1.93}, "broken_bonds_angstrom": {"O106–Al137": 2.83, "O110–Al192": 3.03}, "largest_move_of_a_host_atom_angstrom": {"within 5 Å": 0.71, "beyond": 0.33}, "localised_orbitals": [{"eV": 1.03, "spin": "both", "filling": 0.0, "share_on_the_near_atoms": 0.72, "largest_shares": {"Si258": 0.39}}], "included_correction_for_periodic_images_eV": 0.14}, {"charge": "+1", "net_spin_moment_mu_B": 1, "atoms": [{"atom": "Si258", "bonds_angstrom": {"O106": 1.678, "As92": 2.354, "As93": 2.391}, "bond_angles_degrees": [106.9, 113.2, 113.8], "iao_charge": 0.67}], "new_bonds_angstrom": {"As92–Si258": 2.35, "As93–Si258": 2.39, "O106–Si258": 1.68}, "largest_move_of_a_host_atom_angstrom": {"within 5 Å": 0.17, "beyond": 0.06}, "hirshfeld_spins": {"Si258": 0.51, "As92": 0.09, "As93": 0.08}, "hyperfine_couplings_MHz": [{"atom": "Si258", "isotope": "Si-29", "isotropic": -586.4, "principal_values": [-706.5, -527.0, -525.7]}, {"atom": "As92", "isotope": "As-75", "isotropic": 72.1, "principal_values": [36.7, 42.1, 137.6]}, {"atom": "As93", "isotope": "As-75", "isotropic": 69.1, "principal_values": [41.5, 46.4, 119.5]}, {"atom": "Ga88", "isotope": "Ga-69", "isotropic": 73.7, "principal_values": [64.3, 65.0, 91.7]}], "localised_orbitals": [{"eV": 1.18, "spin": "down", "filling": 0.0, "share_on_the_near_atoms": 0.76, "largest_shares": {"Si258": 0.38, "As92": 0.08, "As93": 0.08}}], "included_correction_for_periodic_images_eV": 0.05}, {"charge": "0", "net_spin_moment_mu_B": 0, "atoms": [{"atom": "Si258", "bonds_angstrom": {"O106": 1.765, "As92": 2.449, "As93": 2.466}, "bond_angles_degrees": [97.6, 103.2, 106.1], "iao_charge": 0.42}], "new_bonds_angstrom": {"As92–Si258": 2.45, "As93–Si258": 2.47, "O106–Si258": 1.76}, "largest_move_of_a_host_atom_angstrom": {"within 5 Å": 0.14, "beyond": 0.04}, "localised_orbitals": [{"eV": 0.0, "spin": "both", "filling": 1.0, "share_on_the_near_atoms": 0.74, "largest_shares": {"Si258": 0.36, "As92": 0.11, "As93": 0.09}}], "included_correction_for_periodic_images_eV": 0.0, "near_atoms_angstrom": {"Si258": [0.0, 0.0, 0.0], "O106": [1.03, 1.3, 0.59], "As92": [-1.49, 1.37, -1.38], "As93": [1.34, -1.23, -1.67], "Al137": [0.21, 1.84, 2.25], "O211": [-0.65, 0.28, 2.95], "O112": [-1.25, 2.62, 1.33], "Ga104": [2.61, 2.23, 0.0], "Al181": [-1.2, -1.74, 2.77], "O242": [0.79, -2.0, 2.75], "O179": [1.76, 1.14, 3.04], "O110": [-2.73, -1.89, 1.67], "Ga102": [2.6, -2.84, -0.43], "Al147": [1.63, -0.57, 3.48], "O114": [3.12, -2.08, 1.14], "Ga87": [-0.04, 2.83, -2.73], "Ga84": [-2.78, -0.06, -2.84]}}, {"charge": "−1", "net_spin_moment_mu_B": 1, "atoms": [{"atom": "Si258", "bonds_angstrom": {"As93": 2.407, "As92": 2.414}, "bond_angles_degrees": [98.5], "iao_charge": -0.01}, {"atom": "Ga100", "bonds_angstrom": {"O112": 1.843, "O107": 1.952, "As92": 2.437, "As91": 2.602}, "bond_angles_degrees": [86.9, 97.5, 103.8, 113.5, 124.3, 134.0], "iao_charge": 0.72, "iao_charge_in_the_clean_stack": 0.82}, {"atom": "O222", "bonds_angstrom": {"Al201": 1.74, "Al215": 1.777, "Al172": 2.062}, "bond_angles_degrees": [92.5, 132.0, 134.9], "iao_charge": -0.91, "iao_charge_in_the_clean_stack": -0.87}, {"atom": "O113", "bonds_angstrom": {"Al175": 1.686, "Ga101": 1.821}, "bond_angles_degrees": [114.0], "iao_charge": -0.87, "iao_charge_in_the_clean_stack": -0.85}, {"atom": "Al201", "bonds_angstrom": {"O222": 1.74, "O112": 1.744, "O227": 1.791, "O237": 1.871}, "bond_angles_degrees": [88.0, 95.4, 105.6, 108.0, 119.3, 139.1], "iao_charge": 1.33, "iao_charge_in_the_clean_stack": 1.27}, {"atom": "Al181", "bonds_angstrom": {"O255": 1.768, "O233": 1.791, "O110": 1.891, "O242": 1.9}, "bond_angles_degrees": [85.9, 92.4, 101.6, 107.7, 117.6, 147.6], "iao_charge": 1.33, "iao_charge_in_the_clean_stack": 1.32}, {"atom": "O211", "bonds_angstrom": {"Al150": 1.779, "Al137": 1.838, "Al147": 2.075}, "bond_angles_degrees": [95.0, 118.2, 140.2], "iao_charge": -0.9, "iao_charge_in_the_clean_stack": -0.89}, {"atom": "Al192", "bonds_angstrom": {"O111": 1.837, "O135": 1.882, "O168": 1.887, "O189": 1.941, "O110": 2.014}, "iao_charge": 1.29, "iao_charge_in_the_clean_stack": 1.28}], "new_bonds_angstrom": {"As92–Si258": 2.41, "As93–Si258": 2.41, "Al147–O211": 2.08, "Al172–O222": 2.06}, "broken_bonds_angstrom": {"Ga100–O222": 2.91, "O113–Al201": 2.61, "Al181–O211": 2.81, "Al192–O255": 2.64, "Al201–O251": 2.72}, "largest_move_of_a_host_atom_angstrom": {"within 5 Å": 0.74, "beyond": 0.69}, "hirshfeld_spins": {"Si258": 0.54}, "hyperfine_couplings_MHz": [{"atom": "Ga85", "isotope": "Ga-69", "isotropic": 356.1, "principal_values": [348.9, 354.5, 364.8]}, {"atom": "Ga84", "isotope": "Ga-69", "isotropic": 297.4, "principal_values": [292.0, 296.6, 303.6]}, {"atom": "Si258", "isotope": "Si-29", "isotropic": -75.2, "principal_values": [-224.9, -3.3, 2.7]}, {"atom": "O106", "isotope": "O-17", "isotropic": -32.0, "principal_values": [-41.2, -27.5, -27.4]}], "localised_orbitals": [{"eV": -0.36, "spin": "down", "filling": 1.0, "share_on_the_near_atoms": 0.56, "largest_shares": {"Si258": 0.25, "As93": 0.1, "As92": 0.09}}, {"eV": 0.96, "spin": "up", "filling": 1.0, "share_on_the_near_atoms": 0.77, "largest_shares": {"Si258": 0.51}}], "included_correction_for_periodic_images_eV": 0.04}], "higher_forms_with_the_passivant": {"charge +1": {"r²SCAN": [{"eV_higher": 0.35, "net_spin_moment_mu_B": 1, "new_bonds_angstrom": {"As92–Si258": 2.3, "As93–Si258": 2.37, "O106–Si258": 1.66}}]}, "charge 0": {"r²SCAN": [{"eV_higher": 0.47, "net_spin_moment_mu_B": 0, "new_bonds_angstrom": {"As92–Si258": 2.36, "As93–Si258": 2.44, "O106–Si258": 1.68}}]}}, "charges_tried_and_not_held_with_the_passivant": {"HSE06": {"−2": "an electron lay in the stack's own empty states, wholly or in part"}, "r²SCAN": {"−2": "the charge or a change of bonds went elsewhere in the stack"}}, "run_times": ["r²SCAN relaxation in our DFT code, 12 runs (256 to 257 atoms): 99 to 573 s each on 16 vCPUs (AMD EPYC, Intel Xeon).", "search of the defect's forms with the learned potential PET-MAD, 2 runs (256 atoms): 172 to 290 s each on 16 vCPUs (AMD EPYC, Intel Xeon).", "r²SCAN single point with a search for lower states in our DFT code, 4 runs (256 to 257 atoms): 109 to 255 s each on 32 vCPUs (AMD EPYC).", "r²SCAN rough single points on the proposed forms in our DFT code, 3 runs (256 atoms): 69 to 241 s each on 16 vCPUs (AMD EPYC).", "HSE06 relaxation in our DFT code, 2 runs (256 to 257 atoms): 25 to 29 s each on one H200.", "HSE06 single point with a search for lower states in our DFT code, 3 runs (256 to 257 atoms): 46 to 70 s each on one H200.", "HSE06 relaxation in our DFT code, 7 runs (256 atoms): 19 to 34 s each on one H100.", "HSE06 single point with a search for lower states in our DFT code, 6 runs (256 atoms): 51 to 89 s each on one H100.", "HISS single point with a search for lower states in our DFT code, 4 runs (256 to 257 atoms): 70 to 120 s each on one H200.", "TASK single point with a search for lower states in our DFT code, 4 runs (256 to 257 atoms): 106 to 202 s each on 32 vCPUs (AMD EPYC).", "r²SCAN relaxation in our DFT code, 11 runs (256 to 257 atoms): 12 to 33 s each on one H100.", "r²SCAN single point with a search for lower states in our DFT code, 5 runs (256 atoms): 15 to 40 s each on one H100.", "HISS single point with a search for lower states in our DFT code, 4 runs (256 atoms): 64 to 68 s each on one H100.", "TASK single point with a search for lower states in our DFT code, 4 runs (256 atoms): 15 to 18 s each on one H100."]}